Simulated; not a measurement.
{"material": "amorphous SiO₂/largely crystalline HfO₂ with an oxide layer of 75% Cs and 25% Ga", "family": "dipole layers between amorphous silica and largely crystalline hafnia", "design": {"dopant": "Ga", "codopant": "Cs", "share": 75}, "added_cations_1e14_per_cm2": {"Cs": 5.44, "Ga": 1.81}, "method": "Learned potentials made this structure. NEP89 quenched the two films, and PET-MAD relaxed them, and then, with every mass set to 25 u, melted the middle of the stack at 5000 K, held it at 3200 K for 4.5 ps, cooled it to 1400 K in 9 ps and then to 100 K, and relaxed it. r²SCAN at 500 eV (PAW, Γ point, dipole correction) then relaxed it for up to 12 steps, towards 0.12 eV/Å. Atoms tagged 0 stayed where the potentials put them, and those tagged 2 moved as one body. The undoped stacks' and crystalline oxides' values were calculated beforehand in the DFT code, with the same PAW files. A threshold shift is the vacuum step of a blank, which is the same stack with a layer of HfO₂, less this stack's.", "check_against_measurements": "This method missed its check: for six elements, differences between mean shifts were 0.32 V off, where 0.25 was allowed and predicting no change gives 0.44. That supports a large change's direction, and not its size. The other quantities are unchecked. No measured shift was compared for Cs. No measured shift was compared for Ga.", "limits": "There is no silicon channel, gate metal or fixed charge, and the layer was put at the interface by hand. The potentials have no explicit long-range electrostatics. PET-MAD's energies favour large dipoles more than r²SCAN's do, so it probably exaggerates differences between layers. The slab's free faces can set its gap. The melt's height is fixed by an assumed volume for each oxide, which the added thickness mostly repeats.", "note": "This is one small glass. Its step scatters from glass to glass by 0.6 to 1.2 V, depending on the layer, so only the mean of many is a prediction. A state's shares are as the DFT code divides it among the atoms, and another division would give other shares.", "zero_of_the_shifts": "The blank only adds HfO₂ to HfO₂, which should shift nothing, yet its vacuum step lies 0.26 ± 0.05 V from that of the stack with no layer, for an unknown cause. So the zero of these shifts is unsure by about that much, and those from the blank were mostly more negative than the measured ones.", "threshold_shift_of_all_cells_V": {"mean": -1.679, "standard_error": 0.126, "cells": 123, "mean_from_the_stack_with_no_layer": -1.419}, "r2SCAN": {"vacuum_step_hafnia_less_silica_eV": 0.386, "slab_gap_eV": 3.335, "highest_filled_state_shares": {"O": 0.95, "Si": 0.0, "Hf": 0.05, "Ga": 0.0, "Cs": 0.0}, "lowest_empty_state_shares": {"O": 0.64, "Si": 0.23, "Hf": 0.0, "Ga": 0.01, "Cs": 0.12}, "threshold_shift_V": -1.808, "largest_force_left_eV_per_angstrom": 0.034, "dopants": {"Cs": {"effective_coordination_number": 5.94, "oxygen_bond_angstrom": 3.12, "share_of_its_oxygens_on_Si": 0.61, "share_of_its_oxygens_on_Hf": 0.55}, "Ga": {"effective_coordination_number": 4.42, "oxygen_bond_angstrom": 1.896, "share_of_its_oxygens_on_Si": 0.33, "share_of_its_oxygens_on_Hf": 0.67}}, "Si_O_Si_bridges": 43, "oxygens_on_one_Si": 10, "O_O_bonds": 0}, "structure_from_the_learned_potentials": {"cell_angstrom": [10.5, 10.5, 30.0], "elements": "O O Si O O O O O O Si Si O Si Si Si O O O Si O O O Si O O O Si Si O O Si O O O Si O Si O O Si O O O O O Si O Si O Si Si O O Si Si Si O O O O O Si O O O O Si Si O O O O Hf Hf O Hf O O Hf O Hf O O Hf Hf O Hf O Hf O O O O O O Hf O O O O O Hf O Hf O O Hf Hf O O Hf O O O O O O O O O Hf O O O O Hf O O Hf Hf Hf O O Hf O Hf Hf O O O O O Hf O O O Ga O Cs Cs O O Cs Cs Cs Cs Ga O", "tags": "10000100011111010100010000011110100100011101110110011100100100010010101011121212111122212122221111112211112121212221212212112212111122222222112211111111111111", "positions_angstrom": [[5.249, 4.695, 10.142], [2.27, 1.735, 8.406], [4.449, 5.534, 6.208], [8.019, 7.15, 5.216], [8.524, 3.012, 6.44], [0.365, 5.112, 10.507], [5.318, 6.712, 5.467], [0.569, 9.319, 8.656], [6.514, 10.289, 7.706], [1.882, 1.541, 10.085], [9.754, 7.548, 12.609], [4.146, 7.252, 9.638], [9.321, 2.21, 16.884], [7.519, 0.051, 16.391], [6.81, 8.898, 8.523], [9.651, 3.76, 16.492], [5.598, 1.404, 5.843], [8.321, 9.035, 9.156], [6.651, 0.181, 6.108], [6.735, 7.722, 7.414], [9.37, 0.597, 7.859], [8.893, 4.005, 11.238], [8.494, 4.187, 7.553], [1.124, 5.967, 8.331], [9.398, 8.479, 6.907], [2.342, 7.92, 7.185], [1.857, 1.486, 6.818], [10.098, 3.736, 10.12], [1.234, 0.037, 10.746], [4.855, 6.358, 12.082], [8.694, 5.452, 12.026], [7.057, 4.287, 8.253], [5.068, 4.619, 14.068], [2.818, 5.676, 6.114], [5.484, 4.293, 8.598], [0.045, 1.179, 16.612], [4.62, 2.615, 6.341], [8.17, 0.663, 5.671], [8.886, 5.684, 7.137], [4.087, 8.868, 9.854], [1.432, 7.642, 10.263], [5.698, 9.126, 9.729], [1.88, 10.378, 6.586], [8.882, 8.442, 13.594], [0.477, 2.426, 10.413], [1.488, 6.08, 9.894], [4.791, 5.529, 7.804], [4.316, 5.967, 10.624], [3.286, 9.067, 11.292], [1.972, 9.331, 7.82], [1.638, 6.504, 6.865], [9.868, 5.942, 13.157], [8.069, 1.56, 15.959], [5.82, 5.803, 13.348], [9.27, 1.555, 6.536], [6.573, 7.714, 5.794], [7.234, 5.257, 12.658], [0.367, 1.914, 6.259], [4.869, 4.063, 5.608], [3.083, 1.977, 10.971], [4.868, 2.918, 7.942], [9.285, 6.987, 6.254], [3.149, 9.836, 8.811], [6.178, 7.09, 14.259], [9.59, 3.572, 8.581], [6.321, 9.27, 5.321], [1.623, 9.009, 11.155], [9.541, 9.507, 8.163], [0.609, 8.501, 12.382], [3.066, 2.214, 6.021], [2.794, 5.399, 10.586], [0.346, 6.641, 5.863], [4.669, 4.059, 20.572], [9.984, 5.732, 17.004], [10.041, 0.732, 21.168], [3.129, 0.738, 23.247], [6.998, 0.868, 20.892], [8.379, 9.83, 22.768], [2.791, 9.627, 19.443], [6.628, 7.425, 24.782], [1.376, 1.764, 20.656], [6.564, 0.184, 17.685], [10.163, 5.984, 21.177], [8.267, 5.563, 20.517], [10.128, 5.986, 23.258], [3.125, 4.612, 24.732], [8.382, 3.321, 24.355], [0.869, 8.911, 20.058], [4.88, 8.573, 24.352], [4.76, 9.167, 20.106], [1.38, 7.102, 22.966], [4.877, 1.857, 22.962], [4.879, 7.104, 22.964], [3.127, 9.862, 24.715], [6.87, 9.714, 15.157], [8.519, 2.118, 20.375], [3.167, 5.79, 21.118], [4.735, 5.196, 19.03], [8.81, 2.08, 18.422], [1.245, 0.797, 18.975], [10.127, 7.424, 24.781], [3.129, 5.985, 23.258], [2.941, 0.562, 21.079], [1.339, 4.975, 20.539], [2.656, 3.346, 20.377], [10.236, 7.734, 17.906], [6.628, 5.988, 23.255], [5.539, 0.491, 19.378], [10.133, 2.172, 24.775], [7.437, 3.733, 20.378], [8.379, 8.576, 24.353], [8.551, 5.766, 18.553], [8.384, 4.58, 22.776], [1.383, 1.856, 22.956], [1.374, 9.828, 22.768], [10.448, 3.29, 20.528], [6.631, 9.868, 24.724], [3.856, 0.313, 18.289], [4.884, 9.829, 22.769], [10.134, 4.614, 24.733], [0.08, 10.005, 17.849], [3.129, 2.168, 24.782], [6.333, 6.058, 21.064], [1.81, 9.142, 17.452], [4.874, 4.578, 22.776], [4.878, 3.321, 24.357], [1.234, 6.3, 16.217], [6.629, 4.615, 24.726], [9.627, 9.113, 20.87], [4.975, 7.13, 19.712], [8.201, 7.933, 18.216], [3.157, 7.575, 18.863], [8.377, 7.105, 22.964], [10.131, 0.737, 23.249], [6.629, 2.174, 24.778], [1.379, 8.572, 24.353], [6.629, 0.739, 23.25], [3.131, 7.422, 24.784], [10.128, 9.866, 24.723], [8.38, 1.856, 22.962], [0.989, 5.485, 18.645], [5.097, 2.414, 19.598], [1.382, 3.321, 24.354], [1.379, 4.577, 22.773], [8.769, 9.555, 16.758], [8.882, 6.952, 11.302], [7.65, 7.992, 14.886], [8.381, 6.884, 16.206], [2.158, 4.848, 13.652], [9.584, 0.804, 13.09], [8.32, 7.694, 20.258], [8.962, 9.814, 19.181], [4.191, 8.804, 15.862], [5.483, 2.239, 12.157], [6.389, 4.414, 16.801], [2.734, 2.816, 17.278], [1.632, 7.23, 17.834], [6.225, 7.569, 18.267]]}, "structure_after_r2SCAN": {"cell_angstrom": [10.5, 10.5, 30.0], "elements": "O O Si O O O O O O Si Si O Si Si Si O O O Si O O O Si O O O Si Si O O Si O O O Si O Si O O Si O O O O O Si O Si O Si Si O O Si Si Si O O O O O Si O O O O Si Si O O O O Hf Hf O Hf O O Hf O Hf O O Hf Hf O Hf O Hf O O O O O O Hf O O O O O Hf O Hf O O Hf Hf O O Hf O O O O O O O O O Hf O O O O Hf O O Hf Hf Hf O O Hf O Hf Hf O O O O O Hf O O O Ga O Cs Cs O O Cs Cs Cs Cs Ga O", "tags": "10000100011111010100010000011110100100011101110110011100100100010010101011121212111122212122221111112211112121212221212212112212111122222222112211111111111111", "positions_angstrom": [[5.249, 4.709, 10.129], [2.27, 1.735, 8.406], [4.449, 5.534, 6.208], [8.019, 7.15, 5.216], [8.524, 3.012, 6.44], [0.367, 5.131, 10.506], [5.318, 6.712, 5.467], [0.569, 9.319, 8.656], [6.514, 10.289, 7.706], [1.894, 1.558, 10.095], [9.711, 7.627, 12.552], [4.122, 7.262, 9.573], [9.238, 2.456, 16.639], [7.4, 0.316, 16.165], [6.81, 8.898, 8.523], [9.558, 4.003, 16.245], [5.598, 1.404, 5.843], [8.32, 9.038, 9.145], [6.651, 0.181, 6.108], [6.735, 7.722, 7.414], [9.37, 0.597, 7.859], [8.884, 4.058, 11.224], [8.494, 4.187, 7.553], [1.124, 5.967, 8.331], [9.398, 8.479, 6.907], [2.342, 7.92, 7.185], [1.857, 1.486, 6.818], [10.097, 3.754, 10.13], [1.255, 0.052, 10.719], [4.829, 6.449, 12.003], [8.662, 5.523, 11.991], [7.057, 4.287, 8.253], [5.035, 4.768, 14.025], [2.818, 5.676, 6.114], [5.484, 4.293, 8.598], [-0.044, 1.425, 16.334], [4.62, 2.615, 6.341], [8.17, 0.663, 5.671], [8.886, 5.684, 7.137], [4.086, 8.868, 9.846], [1.448, 7.651, 10.241], [5.7, 9.11, 9.721], [1.88, 10.378, 6.586], [8.826, 8.6, 13.436], [0.494, 2.453, 10.404], [1.489, 6.088, 9.892], [4.791, 5.529, 7.804], [4.308, 5.987, 10.576], [3.289, 9.067, 11.279], [1.972, 9.331, 7.82], [1.638, 6.504, 6.865], [9.795, 6.037, 13.144], [7.972, 1.815, 15.716], [5.789, 5.936, 13.284], [9.27, 1.555, 6.536], [6.573, 7.714, 5.794], [7.188, 5.353, 12.583], [0.367, 1.914, 6.259], [4.869, 4.063, 5.608], [3.108, 1.978, 10.966], [4.868, 2.918, 7.942], [9.285, 6.987, 6.254], [3.149, 9.836, 8.811], [6.124, 7.282, 14.093], [9.59, 3.572, 8.581], [6.321, 9.27, 5.321], [1.628, 9.022, 11.137], [9.541, 9.507, 8.163], [0.618, 8.514, 12.35], [3.066, 2.214, 6.021], [2.8, 5.395, 10.544], [0.346, 6.641, 5.863], [4.544, 4.347, 20.334], [9.874, 5.985, 16.775], [9.926, 0.991, 20.91], [3.017, 1.006, 22.99], [6.887, 1.135, 20.626], [8.266, 10.098, 22.511], [2.67, 9.906, 19.179], [6.515, 7.693, 24.524], [1.265, 2.032, 20.411], [6.437, 0.482, 17.441], [10.058, 6.268, 20.922], [8.158, 5.816, 20.289], [10.016, 6.254, 23.001], [3.012, 4.88, 24.474], [8.27, 3.589, 24.097], [0.708, 9.231, 19.758], [4.768, 8.841, 24.095], [4.634, 9.442, 19.849], [1.268, 7.37, 22.708], [4.765, 2.125, 22.704], [4.767, 7.372, 22.706], [3.014, 10.13, 24.458], [6.757, 9.976, 14.922], [8.42, 2.382, 20.138], [3.055, 6.067, 20.856], [4.602, 5.466, 18.782], [8.751, 2.301, 18.178], [1.133, 1.084, 18.719], [10.015, 7.692, 24.524], [3.016, 6.253, 23.001], [2.837, 0.837, 20.807], [1.218, 5.241, 20.294], [2.532, 3.617, 20.129], [10.112, 7.994, 17.678], [6.516, 6.256, 22.998], [5.405, 0.775, 19.148], [10.02, 2.44, 24.517], [7.333, 3.99, 20.094], [8.266, 8.844, 24.096], [8.461, 6.008, 18.331], [8.271, 4.848, 22.518], [1.27, 2.124, 22.699], [1.262, 10.096, 22.51], [10.326, 3.557, 20.302], [6.519, 10.136, 24.467], [3.742, 0.575, 18.025], [4.772, 10.097, 22.512], [10.021, 4.882, 24.475], [-0.047, 10.262, 17.652], [3.016, 2.436, 24.524], [6.203, 6.302, 20.801], [1.676, 9.412, 17.186], [4.762, 4.846, 22.518], [4.766, 3.589, 24.099], [1.114, 6.574, 15.973], [6.517, 4.883, 24.469], [9.48, 9.372, 20.635], [4.839, 7.396, 19.486], [8.071, 8.17, 17.998], [3.027, 7.848, 18.614], [8.265, 7.373, 22.706], [10.018, 1.005, 22.991], [6.516, 2.442, 24.52], [1.267, 8.84, 24.095], [6.516, 1.007, 22.992], [3.019, 7.69, 24.527], [10.016, 10.134, 24.466], [8.268, 2.124, 22.704], [0.873, 5.747, 18.4], [4.967, 2.697, 19.348], [1.269, 3.589, 24.097], [1.267, 4.845, 22.516], [8.65, 9.817, 16.516], [8.89, 6.996, 11.223], [7.546, 8.252, 14.72], [8.268, 7.124, 16.004], [2.138, 5.056, 13.681], [9.919, 0.876, 13.372], [8.186, 7.933, 20.028], [8.804, 10.047, 18.945], [4.107, 8.959, 15.708], [5.514, 2.282, 12.34], [6.335, 4.524, 16.743], [2.682, 3.103, 17.096], [1.496, 7.504, 17.596], [6.096, 7.826, 18.034]]}, "run_times": ["melt and quench of 2 cells with the learned potential PET-MAD, 64 runs (158 atoms): 3,193 to 6,081 s each on 4 vCPUs (AMD EPYC).", "r²SCAN relaxation, 125 runs (158 atoms): 126 to 1,366 s each on 16 vCPUs (AMD EPYC, Intel Xeon).", "HSE06 single point, 4 runs (158 atoms): 643 to 978 s each on 16 vCPUs (AMD EPYC, Intel Xeon)."]}